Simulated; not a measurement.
{"formula": "Ag3FeV2O8", "space_group": "C2/c", "property": "band gap and magnetic moments under pressure", "method": {"name": "r²SCAN+U (U = 2.5 eV on Fe and 1 eV on V), from cells of slightly less and more volume with the shape and atoms relaxed, at 0 K", "program": "dft", "known_error": "In our tests of r²SCAN on nine mostly stiff crystals without moments, the gap's dE/d ln V was on average 1.0 eV from the measured one and its dE/dP 7 meV per GPa, though a soft crystal's error per GPa can be many times that, and those tests say nothing of a magnet's slopes."}, "notes": ["The remaining notes are on the crystal's structure and ground state.", "In our tests on oxides, the gap in r²SCAN with a U missed measured ones by 0.5 eV on average, and was about as often too wide as too narrow.", "r²SCAN+U can choose the wrong magnetic order, or give one to a crystal that really has none."], "values": {"gap_slope_with_pressure_meV_per_GPa": -26.5, "gap_slope_with_log_volume_eV": 2.24, "least_direct_gap_slope_with_log_volume_eV": 2.56, "log_moment_slope_with_log_volume": 0.04, "hydrostatic_bulk_modulus_GPa": 84.4}, "structure": {"cell": {"a": 9.834, "b": 5.068, "c": 14.479, "beta": 95.15}, "sites": [["Ag", "4e", 0, 0.0375, 0.25], ["Ag", "8f", 0.1575, 0.444, 0.6484], ["Fe", "4a", 0, 0, 0], ["V", "8f", 0.1674, 0.4645, 0.8972], ["O", "8f", 0.0562, 0.1914, 0.8851], ["O", "8f", 0.1094, 0.3227, 0.4751], ["O", "8f", 0.1658, 0.1398, 0.0734], ["O", "8f", 0.1647, 0.3708, 0.2952]], "relaxed_in": "r²SCAN+U (U = 2.5 eV on Fe and 1 eV on V)", "starting_structure": "a measured one from the Crystallography Open Database"}, "ground_state": {"method": "r²SCAN+U", "program": "dft", "energy_above_hull_meV_per_atom": 0, "band_gap_eV": 1.79, "magnetic_order": "antiferromagnetic"}, "notes_on_the_results": {"notes": ["With 2% less and more volume (steps of 0.02 in ln V), and the shape and atoms relaxed, in the same magnetic order, the pressure changes by +1.69 and −1.69 GPa, which is a bulk modulus of 84.4 GPa. Each 1% of volume changes a by 0.26%, b by 0.13% and c by 0.72%, and the angles too.", "The r²SCAN+U gap changes by −43 meV when squeezed and by +46 meV when stretched, so dE/d ln V is 2.24 eV and dE/dP is −26.5 meV per GPa.", "The least direct gap changes by −49 meV when squeezed and by +53 meV when stretched, so its dE/d ln V is 2.56 eV and its dE/dP is −30.4 meV per GPa.", "The integral of the spin density's size, which is 0.35 μB per atom, changes by −0.08% when squeezed and by +0.09% when stretched, so d ln m/d ln V is 0.04."]}, "run_times": {"this_property": ["r²SCAN+U relaxation in a fixed cell, 11 runs (56 atoms, 60 k-points, spin-polarised): from 4.1 min (4 steps) to 12 min (5 steps) on 16 vCPUs (AMD EPYC), summing to 70 min.", "r²SCAN+U single point with band energies, 3 runs (56 atoms, 60 k-points, bands at 55 k-points, spin-polarised): 2.4 to 2.7 min each on 16 vCPUs (AMD EPYC), summing to 7.6 min.", "Together these used 21 vCPU-hours."]}}